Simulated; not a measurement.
{"formula": "Cu2HgI5", "space_group": "P1", "property": "relaxed structure and formation energy", "method": {"name": "r²SCAN+U+rVV10 (U = 3 eV on Cu)", "program": "dft", "known_error": "On oxides, oxysalts and halides of mono- and divalent Cu in our tests, each left out of the fit of its elements' energies, it missed measured formation enthalpies by 0.02 eV per atom on average. Its competing phases and elements may have used any of our builds. Put on one zero, their energies agreed within 0.13 meV per atom in nine of ten, but about one magnetic run in fifty ended in another state."}, "notes": ["The values with spin–orbit coupling rest on a further run, with no atom moved and the spins started along c. All the others leave it out.", "The hull is built from a list of measured and predicted phases of these elements, in the same method. Most of those were relaxed by a learned potential and then loosely by DFT, which in a few left the potential's cell as it was.", "The energies of the metals with a U, and of O₂, F₂ and Cl₂, each have a shift that is fitted to measured formation enthalpies.", "A label such as Cu1 counts that element's sites, in the structure's order.", "The formation energy is relative to Cu's fitted energy, solid Hg and solid I₂.", "Our list of phases has no other structure of this formula, so none was compared.", "r²SCAN+U+rVV10 can choose the wrong magnetic order, or give one to a crystal that really has none."], "caution": "Some of these results are doubtful; see the notes after them.", "values": {"formation_energy_eV_per_atom": -0.233, "energy_above_hull_meV_per_atom": 85, "band_gap_eV": 0.0, "states_at_fermi_level_per_eV_per_atom": 0.26, "unenhanced_sommerfeld_coefficient_mJ_per_K2_per_mol_of_atoms": 0.61, "density_g_per_cm3": 5.85, "volume_Å3_per_atom": 34.15, "magnetic_order": "antiferromagnetic", "kind_of_order_is_decided_in_this_method": true, "net_moment_μB_per_formula_unit": 0.0, "formation_energy_with_spin_orbit_eV_per_atom": -0.234, "band_gap_with_spin_orbit_eV": 0.0, "states_at_fermi_level_with_spin_orbit_per_eV_per_atom": 0.48, "dimensions_of_bonding": 3, "is_polar": true, "nearest_neighbours_Å": {"Cu–I": 2.54, "Hg–I": 2.7}, "neighbours": {"Cu1 and Cu2": "4 I at 2.54 to 2.69 Å and 1 Cu at 3.24 Å [CuI₄, with angles of 94 to 149°]", "Hg": "4 I at 2.70 to 3.09 Å [HgI₄, with angles of 81 to 133°]", "I1 and I4": "1 Cu at 2.60 to 2.61 Å and 1 Hg at 2.70 to 2.72 Å (Cu–I–Hg 112°)", "I2": "2 Cu at 2.54 and 2.55 Å (79° apart)", "I3": "2 Cu at 2.65 and 2.69 Å and 1 Hg at 2.93 Å", "I5": "2 Cu at 2.62 and 2.63 Å (106° apart) and 1 Hg at 3.09 Å"}, "shortest_distances_of_other_pairs_Å": {"Cu–Hg": 3.49}, "lowest_mixture_of_other_formulas": [{"formula": "Cu4I5", "space_group": "I-4", "share_of_atoms": 0.562, "formation_energy_eV_per_atom": -0.343, "structure_is_from": "OQMD"}, {"formula": "HgI2", "space_group": "Cmc2_1", "share_of_atoms": 0.375, "formation_energy_eV_per_atom": -0.332, "structure_is_from": "the Materials Project"}, {"formula": "I2", "share_of_atoms": 0.062}], "energy_above_that_mixture_meV_per_atom": 85}, "structure": {"cell": {"a": 6.9, "b": 6.225, "c": 7.874, "alpha": 115.12, "beta": 84.65, "gamma": 116.08}, "sites": [["Cu", "1a", 0, 0, 0], ["Cu", "1a", 0.3495, 0.7654, 0.8374], ["Hg", "1a", 0.3731, 0.8139, 0.2944], ["I", "1a", 0.0772, 0.9995, 0.3163], ["I", "1a", -0.0423, 0.5852, 0.708], ["I", "1a", 0.3142, 0.3772, 0.9248], ["I", "1a", 0.5722, 0.7726, 0.5508], ["I", "1a", 0.6834, 1.1386, 0.091]], "relaxed_in": "r²SCAN+U+rVV10 (U = 3 eV on Cu)", "before_relaxation": {"source": "a calculated one from the Alexandria database", "space_group": "P1", "cell": {"a": 7.301, "b": 7.32, "c": 8.196, "alpha": 91.34, "beta": 90.11, "gamma": 115.86}, "sites": [["Cu", "1a", 0, 0, 0], ["Cu", "1a", 0.3316, 0.6865, 0.7951], ["Hg", "1a", 0.3145, 0.7026, 0.2735], ["I", "1a", 0.0832, 0.9253, 0.2888], ["I", "1a", 0.1072, 0.872, 0.7469], ["I", "1a", 0.1174, 0.3998, 0.9995], ["I", "1a", 0.4583, 0.5711, 0.5379], ["I", "1a", 0.6104, 0.9224, 0.0065]]}}, "notes_on_the_results": {"notes": ["DFT reaches this structure both by itself and after a learned potential has taken the relaxation's first steps. No distortion of lower symmetry was looked for, except any that an order of spins or orbitals brings, so the crystal may be unstable against one.", "The states at the Fermi level are averaged over about 0.1 eV. Its bands overlap so little that this average may be what gives it most of them, so they and the Sommerfeld coefficient are only rough.", "The crystal's relaxation moved far from the starting structure.", "Through its 4 I, Cu1 shares corners with 3 Cu (Cu–I–Cu 79 to 137°) and 3 Hg. Through its 4 I, Cu2 shares an edge with 1 Hg, and corners with 3 Cu (Cu–I–Cu 79 to 137°) and 1 Hg. Through its 4 I, Hg shares an edge with 1 Cu, and corners with 4 Cu.", "Occupations of the d shells' natural orbitals, out of 1 for each spin, with U = 3 eV on Cu: Cu1, majority 1.00, 0.99 × 3, 0.98 and minority 1.00, 0.99 × 2, 0.98, 0.95; Cu2, majority 1.00 × 3, 0.99 × 2 and minority 1.00 × 3, 0.99, 0.81.", "It has no gap, as the valence and conduction bands overlap, by at least 0.03 eV.", "With spin–orbit coupling it has no gap, as the valence and conduction bands overlap by at least 0.14 eV. Without it there is none, as they overlap by at least 0.03 eV. The two overlaps come from different k-points, so a change in them needn't all be the coupling's.", "The crystal comes out as a metal with its U, which suits insulators: a U favours moments, and an order of charges or orbitals that would open a gap can be missed."]}, "run_times": {"relaxation_and_ground_state": ["The learned potential PET-MAD, first guess at the structure, which DFT may not use (8 atoms): 8 s on 4 vCPUs (AMD EPYC).", "r²SCAN+U+rVV10 single point, 44 runs: from 11 s (8 atoms, 48 k-points, spin-polarised) to 1.8 min (16 atoms, 160 k-points, spin-polarised) on 16 vCPUs (Intel Xeon), summing to 30 min.", "r²SCAN+U+rVV10 relaxation, 7 runs: from 17 s (8 atoms, 60 k-points, 2 steps) to 2.7 min (8 atoms, 120 k-points, spin-polarised, 20 steps) on 16 vCPUs (Intel Xeon), summing to 10 min.", "r²SCAN+U+rVV10 single point with band energies, 3 runs (16 atoms, 160 k-points, spin-polarised): from 1.8 min (bands at 15 k-points) to 5.0 min (bands at 245 k-points) on 16 vCPUs (Intel Xeon), summing to 8.8 min.", "r²SCAN+U+rVV10 single point with density of states (16 atoms, 45 k-points, 360-point k-mesh for the density of states, spin-polarised): 6.5 min on 16 vCPUs (Intel Xeon).", "r²SCAN+U+rVV10+SOC single point with density of states (16 atoms, 45 k-points, 360-point k-mesh for the density of states): 4.8 min on 16 vCPUs (Intel Xeon).", "r²SCAN+U+rVV10+SOC single point with band energies (16 atoms, 45 k-points, bands at 13 k-points): 2.2 min on 16 vCPUs (Intel Xeon).", "Together these used 17 vCPU-hours."]}}